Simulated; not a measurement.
{"step": "CNH2* → CNH* + H*", "face": "Al₃Ti(110)", "about": "Part of a network of reactions for the thermal atomic layer deposition of Al3Ti on itself. The slab was cut from the crystal at rev-vdW-DF2's lattice (a = 3.833, c = 8.610 Å), and is 8.1 Å thick, with its lowest 57% of atoms held and Al outermost. In rev-vdW-DF2 it had the lowest surface energy of 23 endings of 9 low-index faces that aren't polar, each in its smallest cell, at chemical potentials midway between those of the film's equilibria with its two neighbouring solids. In rev-vdW-DF2's tests of this slab with Cl, CO and an adatom, a finer k-mesh than the energies' moved an energy of adsorption by up to 0.03 eV (1.9%), a wider cell (where the site was the same) by 0.007 eV (0.5%), and more held layers by 0.07 eV (4.5%), where the percentages are of those energies' mean size.", "method": "Plane-wave PAW DFT in our DFT code. rev-vdW-DF2 made the structures and vibrations, from starts that learned potentials proposed, and r²SCAN+rVV10, optB88-vdW and RPBE are single points on those structures. optB88-vdW is close kin to rev-vdW-DF2, so their agreement shows little, and RPBE has no dispersion, so it binds large fragments too weakly. A star marks what is adsorbed. Each fragment is alone in its cell on a clean face, where a film that grows is crowded and rough. Energies are electronic, with no zero-point energy unless they say so. The slab is Al66Ti18, with its lowest 48 atoms held, in a cell of 1.40 nm² by 22.5 Å, with a dipole correction. Its k-mesh is 2×2 shifted for structures and 3×3 shifted for energies, which are extrapolated from a Gaussian smearing of 0.2 eV. Each energy had a search for lower electronic states. rev-vdW-DF2's also tested for a magnet, and the other methods have spin only where it found one. Wavenumbers are with the slab held still, so by the reduced mass the stretch of a bond to one of its atoms is too low, by up to about half where that atom is much the lighter. Reactants and products are each at their lowest found, and apart, from runs that aren't among those timed here. Atoms count as bonded within 1.22 times the sum of their covalent radii plus 0.1 Å, and hollows of different stacking aren't told apart.", "search": "The learned potential PET-MAD began 18 scans and 40 guesses with the bonds half made, and refined the lowest, which it also tried at 24 other places. Another learned potential climbed from 32 copies of the lowest tops. DFT tried 4 of the lowest paths, and a lower one may exist. Moves between sites and conformers are taken to be faster than the step. One calculator jumped between all these structures, which is the likely cause of any warning on its trajectory's energy.", "known_errors": ["Against 15 barriers of small molecules on Ru, Rh, Ir and NiAl, derived from measurements (three are those of functionals that match molecular beams, one of them RPBE), the mean absolute error was 0.41 eV (46% of the mean size) in rev-vdW-DF2, 0.50 (55%) in r²SCAN+rVV10, 0.35 (39%) in optB88-vdW and 0.16 (18%) in RPBE. On average rev-vdW-DF2 put the 7 from the gas 0.56 eV (77%) too low, the 5 splittings on the surface 0.29 eV (31%) too low and the 3 recombinations 0.28 eV (22%) too high. In rev-vdW-DF2, 29 differences between them of over 0.2 eV (0.87 on average) were 58% off, and 86% had the right sign. So rev-vdW-DF2 missed our pass mark (0.2 eV and 25%, with differences under 50% off and 85% right in sign). RPBE met it. Trends between faces are barely tested. No measured case had a halogen, a precursor or a large ligand, or was on Mo or a silicide.", "A random 162 steps were searched again on PET-MAD alone, about three times as hard and from another seed. In rev-vdW-DF2 its top was over 0.1 eV lower (about 14% of a typical barrier) in 24, and that much higher in 11. Only 10 of the lower ones were converged saddles that lead to the products, and those were at most 0.5 eV lower.", "As a test of the program alone, VASP made r²SCAN+rVV10 single points on the same structures for 1099 steps of smaller fragments without spin. Its barriers differed from our DFT code's by a mean 0.004 eV (0.6% of their mean size), and by at most 0.03."], "outcome": "The top is a saddle that was converged on DFT's forces, with a negative curvature along its mode. DFT relaxations from its two sides gave the structures before and after it. Those could stop at 0.05 eV/Å, so either may be a shelf and no true minimum.", "top_above_the_reactants_eV": {"rev-vdW-DF2": 1.2, "r²SCAN+rVV10": 1.3, "optB88-vdW": 1.23, "RPBE": 1.18, "range": "0.12 eV, 10% of their mean size (0.10 eV without RPBE)"}, "reaction_energy_eV": {"rev-vdW-DF2": 0.14, "r²SCAN+rVV10": 0.16, "optB88-vdW": 0.12, "RPBE": 0.19, "range": "0.07 eV, 46% of their mean size (0.04 eV without RPBE)", "signs": "agree"}, "rates": {"about": "By transition-state theory, at kT/h over the highest in free energy of the top and the two sides, with no tunnelling, diffusion or count of equivalent paths. Where two fragments meet, a constant is per site, and is to be multiplied by both coverages. The adsorbate's atoms vibrate harmonically on a rigid slab, with imaginary modes and those under 50 cm⁻¹ raised to that, which understates the entropy of what is loosely bound.", "°C": [200, 300, 400], "forward": {"rev-vdW-DF2_zero_point_change_to_the_top_eV": -0.23, "rev-vdW-DF2_prefactor_over_the_top_at_300_°C_per_s": "1.2e+13", "log10_rate_constant_per_s": {"rev-vdW-DF2": [2.6, 4.5, 5.9], "r²SCAN+rVV10": [1.6, 3.7, 5.1], "optB88-vdW": [2.4, 4.3, 5.7], "RPBE": [2.9, 4.7, 6.0], "range": [1.3, 1.0, 0.9], "range_without_RPBE": [1.0, 0.8, 0.8]}}, "backward": {"rev-vdW-DF2_zero_point_change_to_the_top_eV": -0.07, "rev-vdW-DF2_prefactor_over_the_top_at_300_°C_per_s": "1.6e+13", "log10_rate_constant_per_s": {"rev-vdW-DF2": [2.5, 4.5, 5.8], "r²SCAN+rVV10": [1.7, 3.8, 5.2], "optB88-vdW": [2.0, 4.0, 5.4], "RPBE": [3.3, 5.1, 6.3], "range": [1.6, 1.3, 1.1], "range_without_RPBE": [0.8, 0.7, 0.6]}}}, "in_rev-vdW-DF2": {"apart": {"CNH2*": "C to 3 Al and 1 Ti; N to 1 Al", "CNH*": "C to 2 Al and 1 Ti; N to 2 Al", "H*": "H to 2 Al and 1 Ti"}, "along_the_path": {"before": {"eV_against_the_top_on_the_structures_mesh": -1.18, "parting_N2–H3_Å": 1.03, "bonded": "C to 3 Al and 1 Ti; N to 1 Al"}, "top": {"eV_against_the_top_on_the_structures_mesh": 0.0, "parting_N2–H3_Å": 1.44, "bonded": "C to 3 Al and 1 Ti; N to 1 Al; H to 1 Al"}, "after": {"eV_against_the_top_on_the_structures_mesh": -1.08, "parting_N2–H3_Å": 2.57, "bonded": "C to 3 Al and 1 Ti; N to 1 Al; H to 2 Al"}}, "at_the_top": {"bonds_to_the_slab_Å": {"C1–Ti(s)": [2.0], "C1–Al(s)": [2.13, 2.28, 2.29], "N2–Al(s)": [1.98], "H3–Al(s)": [1.99]}, "own_bonds_Å": {"C1–N2": 1.38, "N2–H4": 1.03}, "bader_charge_e": -2.29, "bader_charges_e": {"C1": -1.13, "N2": -1.28, "H3": -0.26, "H4": 0.38}, "work_function_eV": {"clean": 4.3, "with_it": 4.08}, "d_band_centre_of_the_bonded_atoms_when_clean_eV": 1.23, "largest_move_of_a_slab_atom_Å": 0.16, "wavenumbers_cm-1": "1443i 177 296 336 433 452 582 782 1039 1075 1182 3321", "structure_Å": "C1 0.00 0.00 0.36; N2 0.06 0.81 1.47; H3 -1.17 1.56 1.45; H4 0.49 0.52 2.36; Ti(s) -1.07 0.02 -1.33; Al(s) 1.67 0.08 -1.21; Al(s) 0.26 2.26 0.14; Al(s) 0.24 -2.10 0.08; Al(s) -2.49 2.24 0.13"}}, "run_times": ["a search for a fragment's poses with the learned potential PET-MAD (88 atoms): 167 s on 16 vCPUs (AMD EPYC).", "a search for a step's saddles with the learned potential PET-MAD (88 atoms): 1,594 s on 16 vCPUs (Intel Xeon).", "rev-vdW-DF2 search for a saddle and its ends in our DFT code, with the learned potential PET-MAD choosing the steps, 2 runs (88 atoms): 266 to 1,297 s each on 16 vCPUs (AMD EPYC, Intel Xeon).", "rev-vdW-DF2 relaxation of a slab in our DFT code (84 atoms): 22 s on 16 vCPUs (AMD EPYC).", "rev-vdW-DF2 single point on a slab in our DFT code, with a search for lower electronic states, 3 runs (84 to 88 atoms): 23 to 285 s each on 16 vCPUs (AMD EPYC).", "r²SCAN+rVV10 single point on a slab in our DFT code, with a search for lower electronic states, 2 runs (84 to 88 atoms): 87 to 110 s each on 16 vCPUs (AMD EPYC).", "optB88-vdW single point on a slab in our DFT code, with a search for lower electronic states, 2 runs (84 to 88 atoms): 36 to 43 s each on 16 vCPUs (AMD EPYC).", "RPBE single point on a slab in our DFT code, with a search for lower electronic states, 2 runs (84 to 88 atoms): 31 to 91 s each on 16 vCPUs (AMD EPYC, Intel Xeon).", "searches for saddles and their ends with a learned potential, and not DFT (88 atoms): 12 s on one shared H100.", "rev-vdW-DF2 force constants of an adsorbate by finite differences in our DFT code (88 atoms): 277 s on 16 vCPUs (AMD EPYC)."]}